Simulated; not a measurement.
{"formula": "GaP", "space_group": "F-43m", "property": "the elastic constants, and the bulk, shear and Young's moduli", "method": {"name": "small strains, starting from the crystal as relaxed in BEEF-vdW", "program": "VASP 6.6.1", "run_in": "BEEF-vdW", "as_run": ["VASP strained the relaxed crystal, in BEEF-vdW."], "in_general": "The cell is strained slightly along each independent direction, its atoms are relaxed, and the elastic constants are read from the stresses, in the ground state's own method and magnetic order. The moduli are Hill's means for a dense polycrystal at 0 K. They say how a perfect crystal gives at first, and nothing of when it yields or breaks. Our DFT code, VASP or ABINIT gives the forces and stresses, and our own scripts fit the constants to them. Outside our DFT code they also relax the atoms, and they correct VASP's stress for its cutoff."}, "notes": ["VASP strained the relaxed crystal, in BEEF-vdW."], "values": {"bulk_modulus_in_GPa": 74, "shear_modulus_in_GPa": 51, "Young's_modulus_in_GPa": 124}, "structure": {"cell": {"a": 5.526}, "sites": [["Ga", "4a", 0, 0, 0], ["P", "4c", 0.25, 0.25, 0.25]], "relaxed_in": "BEEF-vdW", "starting_structure": "a measured one from the Crystallography Open Database"}, "notes_on_the_results": {"notes": ["Elastic constants in GPa (atoms relaxed under strains of about 1%): C₁₁ = 122, C₁₂ = 49.5, C₄₄ = 63.7.", "A polycrystal, by Hill's mean: bulk modulus 73.6 GPa, shear modulus 50.7 GPa, Young's modulus 124 GPa, Poisson's ratio 0.22."]}, "run_times": {"this_calculation": ["The learned potential PET-OMat, finite-difference Hessian to precondition DFT's relaxation, 2 runs (2 atoms): 9 to 10 s each on 4 vCPUs (AMD EPYC).", "VASP, BEEF-vdW relaxation in a fixed cell for the elastic constants, 2 runs (2 atoms, 432 k-points, 2 steps): 22 to 28 s each on 16 vCPUs (AMD EPYC).", "Together these used 15 vCPU-minutes."]}}